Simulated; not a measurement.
{"property": "migration barrier of a dopant or an impurity", "host": "AlN", "host_structure": "wurtzite", "guest": "Ti", "defect": "interstitial Ti", "charge": 2, "unpaired_electrons": 2, "choice_of_charge": "A rough first look in r²SCAN tried the charges +4, +3 and +2. This one was taken as the lowest of those over part of the gap. It needn't be the stable one at a given Fermi level.", "definition": "The highest point of the lowest path that was found on which the guest can travel without end in at least one direction, counted from the defect's lowest form (a form is a relaxed local minimum), at a fixed charge and spin. As for diffusion in equilibrium, the path needn't pass through that form, though a guest that starts there has to get out of it first. The guest may take a host atom's site while that atom stays beside it (within 3.3 Å for the lowest form, unless the path has a lower one, and about 4.7 Å on the way, or 0.3 Å more in the larger cell). It leaves out the energy to form the defect, and any trapping at others.", "method": "Plane-wave PAW DFT in our DFT code, on the host's r²SCAN lattice, with the supercell fixed and all atoms free. Forms were relaxed from many starts and joined by climbing-image elastic bands, in r²SCAN at 420 eV, in 96 sites with one mean-value k-point. The search then went on from its low forms and hops in 300 sites with the Γ point. In all it took 117 relaxations and 99 bands in r²SCAN. r²SCAN's barrier is from single points on the deciding structures, at 520 eV with one mean-value k-point. HSE06's adds to each of those the change from r²SCAN to HSE06 in the 96-site cell, where both relaxed the forms and the bands. HSE06 had no search of its own. The number of unpaired electrons was held, and a path on which it changes could be lower. A charged cell has a uniform background, and no correction, which would nearly cancel in a barrier. There is no zero-point, thermal, spin–orbit or added dispersion term.", "known_errors": "Against measured barriers of interstitials, r²SCAN missed 13 in covalent semiconductors, mostly silicon, by 0.11 eV on average (at worst 0.75 too low); 5 of H, Li and He in TiO₂, SnO₂ and In₂O₃ by 0.42 eV on average (at worst 1.15 too low); and 10 loosely measured ones, most in nitrides, by 0.43 eV on average (at worst 1.15 too low). HSE06 did about as well. None was of a halogen or in HfO₂, ZrO₂ or Al₂O₃, and a measured barrier can include trapping or be along a harder direction. The search can miss a lower form or path. A second one, with other random starts and twice the effort, moved 3 of 97 barriers by over 0.1 eV. VASP, on the same structures, came within 0.02 eV of 18 r²SCAN barriers of closed-shell defects in hosts with a gap, on average, and 0.11 at worst.", "doubts": ["Some of these results are doubtful; see the notes after them."], "migration_barrier_eV": {"r2SCAN": 2.31, "HSE06": 2.27}, "r2SCAN_barrier_is_for_travel": "within the (0 0 1) plane", "directions": {"about": "These are r²SCAN's as relaxed, and those by extent count from form A. Directions and planes are in the conventional cell, and stand for their equivalents, which together may span more dimensions than one path does. All but the lowest had a lighter search, and so are upper bounds.", "r2SCAN_barriers_by_extent_of_travel_eV": {"within the (0 0 1) plane": 2.31, "in all three dimensions": 2.58}}, "path": {"about": "Structures and energies here are r²SCAN's as relaxed, before the final single points, and energies count from form A. A letter stands for all of a form's copies by symmetry, and a hop may be taken either way. Up to five of the lowest forms are listed, with those on the path. Other atoms than those named may lie well off their sites.", "forms": {"A": {"r2SCAN_energy_eV": 0.0, "is": "Ti between the sites. Nearest to the guest are 6 N at 1.99 to 2.44 Å and 3 Al at 2.34 to 2.41 Å."}, "B": {"r2SCAN_energy_eV": 0.14, "is": "Ti between the sites. Nearest to the guest are 6 N at 2.07 to 2.28 Å, 3 Al at 2.28 Å and at least 3 Al at 2.57 Å."}, "C": {"r2SCAN_energy_eV": 1.26, "is": "Ti 0.6 Å from a site of Al, with a displaced Al atom 2.4 Å from it. Nearest to the guest are 3 N at 1.94 to 2.06 Å, 1 N at 2.39 Å and 1 Al at 2.40 Å."}, "D": {"r2SCAN_energy_eV": 1.4, "is": "Ti 0.5 Å from a site of Al, with a displaced Al atom 2.4 Å from it. Nearest to the guest are 3 N at 1.95 to 2.08 Å and 1 Al at 2.42 Å."}, "E": {"r2SCAN_energy_eV": 2.02, "is": "Ti 0.4 Å from a site of Al, with a displaced Al atom 2.5 Å from it. Nearest to the guest are 4 N at 1.94 to 2.36 Å."}}, "hops": [{"hop": 1, "between": ["A", "B"], "largest_moves": "Al by 0.7 Å", "r2SCAN_energies_along_it_eV": [0.0, 0.05, 0.13, 0.17, 0.14]}, {"hop": 2, "between": ["A", "A"], "largest_moves": "Ti by 2.7 Å", "r2SCAN_energies_along_it_eV": [0.0, 0.59, 1.66, 2.31, 2.27, 1.78, 0.44, 0.0], "is_the_highest": true, "its_moments_or_occupations_change_on_the_way": true}], "a_sequence_of_hops_that_repeats": [1, 1, 2], "at_the_highest_saddle": "Nearest to the guest are 1 N at 1.88 Å, 1 Al at 2.17 Å and 2 N at 2.21 to 2.22 Å."}, "r2SCAN_as_relaxed_by_sites_in_the_supercell_eV": {"96": 1.99, "300": 2.31, "96, for the larger cell's form and saddle": 1.99}, "structures": {"about": "The cells are the host's r²SCAN ones. The atoms are those within 4.5 Å of the guest, in Å from it, as r²SCAN relaxed them. The saddle needn't lie beside the lowest form.", "space_group": "P6_3mc (186)", "conventional_cell_ang": [[3.107, 0.0, 0.0], [-1.553, 2.69, 0.0], [0.0, 0.0, 4.978]], "supercell_ang": [[0.0, 0.0, 14.935], [15.533, 0.0, 0.0], [-7.767, 13.452, 0.0]], "lowest_form": ["Ti 0.00 0.00 0.00", "N 1.31 -0.76 1.30", "N -1.73 -0.79 1.02", "N -0.18 1.89 1.02", "N 1.32 1.04 -1.49", "N -0.24 -1.67 -1.50", "Al -1.95 -0.87 -0.98", "Al -0.22 2.12 -0.98", "Al 1.46 -0.85 -1.72", "N -1.72 0.99 -1.41", "Al 1.45 1.07 1.80", "Al -0.20 -1.79 1.80", "Al -1.81 1.04 1.70", "Al 2.91 1.92 -0.83", "Al -0.20 -3.48 -0.84", "N -0.21 -3.49 1.06", "N 2.92 1.92 1.06", "Al 2.90 -1.67 1.68", "N 3.01 -1.74 -1.55", "Al 1.35 1.13 -3.43", "Al -0.30 -1.74 -3.43", "Al -3.32 1.92 -0.84", "Al -1.77 1.02 -3.35", "N -3.32 1.91 1.06", "N 1.36 1.04 3.64", "N -0.22 -1.70 3.64", "Al -0.20 3.72 1.65", "Al -3.32 -1.69 1.65", "N 1.37 -0.79 -3.76", "N -1.75 1.01 3.57", "N -3.42 -1.73 -1.49", "N -0.21 3.83 -1.49", "N -1.80 -0.77 -3.92", "N -0.23 1.95 -3.92", "Al 1.36 -0.78 4.17"], "highest_saddle": ["Ti 0.00 0.00 0.00", "N 0.01 0.34 1.84", "Al 0.01 0.43 -2.13", "N -1.51 -0.52 -1.53", "N 1.52 -0.52 -1.53", "N 0.01 2.14 -1.50", "Al -1.67 -0.60 1.96", "Al 1.68 -0.59 1.96", "Al 0.01 2.23 1.86", "Al -1.55 -2.35 -0.82", "Al 1.56 -2.34 -0.82", "N -1.53 -2.28 1.10", "N 1.55 -2.28 1.10", "Al -3.09 0.37 -0.81", "Al 3.10 0.37 -0.81", "N -3.05 0.35 1.11", "N 3.07 0.35 1.11", "Al -1.54 3.04 -0.79", "Al 1.56 3.03 -0.79", "N 0.01 -3.22 -1.40", "N -1.52 3.03 1.11", "N 1.54 3.03 1.11", "Al 0.01 -3.22 1.72", "N 0.01 0.38 -3.90", "Al -1.71 -0.63 -3.49", "Al 1.73 -0.63 -3.49", "N -3.09 2.15 -1.40", "N 3.10 2.15 -1.40", "Al -3.09 2.16 1.72", "Al 0.01 0.38 4.13", "Al 3.10 2.16 1.72", "N -1.62 -0.57 3.79", "N 1.64 -0.57 3.79", "Al 0.01 2.39 -3.51", "N 0.01 2.25 3.74"]}, "notes_on_the_results": {"doubts": ["r²SCAN's barrier changed by +0.32 eV from the smaller supercell to the larger, so it may not be converged in the cell's size.", "The lowest form's or the saddle's largest moves, in the smaller cell and then in HSE06, add up to over 0.8 Å, so HSE06's value is less sure."]}, "warnings_in_any_run_including_those_set_aside": {"cutoff_below_recommended": "The cutoff of 420 eV is below the recommended 500 eV.", "changed_orbitals": "An atom's p, d or f electrons moved to other orbitals or atoms between two SCF runs.", "changed_spin": "The magnetic moment of an atom or the cell changed by 0.4 Bohr magnetons between two SCF runs.", "barrier_in_doubt": "The path is highest at an end point, so it has no barrier, to the accuracy of force_tolerance.", "neb_end_point": "The first end point is at least 0.140 eV higher than another geometry on the same side of the energy maximum, so the barrier from this end point is underestimated.", "neb_electronic_states": "The barrier may be based on energies from two different electronic states."}, "run_times": ["a first look at one charge, with several r²SCAN relaxations side by side, in our DFT code (97 atoms): 299 s on 16 vCPUs (AMD EPYC).", "a stretch of the search, which is many r²SCAN relaxations and elastic bands, in our DFT code, 7 runs (97 to 301 atoms): 709 to 6,570 s each on 16 vCPUs (AMD EPYC).", "r²SCAN single point, in our DFT code, 4 runs (97 atoms): 9 to 15 s each on 16 vCPUs (AMD EPYC).", "r²SCAN single point, at the higher cutoff and on the finer mesh, in our DFT code, 5 runs (301 atoms): 90 to 144 s each on 16 vCPUs (AMD EPYC).", "relaxations in r²SCAN and then in HSE06, in our DFT code, 2 runs (97 atoms): 126 to 144 s each on 16 vCPUs (AMD EPYC).", "elastic bands in r²SCAN and then in HSE06, with their ends' relaxations, in our DFT code, 3 runs (97 atoms): 1,179 to 2,071 s each on 16 vCPUs (AMD EPYC).", "HSE06 single point, in our DFT code (97 atoms): 142 s on 16 vCPUs (AMD EPYC)."]}